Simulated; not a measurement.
{"material": "amorphous SiO₂/largely crystalline HfO₂ with an oxide layer of 75% Ge and 25% Ta", "family": "dipole layers between amorphous silica and largely crystalline hafnia", "design": {"dopant": "Ta", "codopant": "Ge", "share": 75}, "added_cations_1e14_per_cm2": {"Ge": 5.44, "Ta": 1.81}, "method": "Learned potentials made this structure. NEP89 quenched the two films, and PET-MAD relaxed them, and then, with every mass set to 25 u, melted the middle of the stack at 5000 K, held it at 3200 K for 4.5 ps, cooled it to 1400 K in 9 ps and then to 100 K, and relaxed it. r²SCAN at 500 eV (PAW, Γ point, dipole correction) then relaxed it for up to 12 steps, towards 0.12 eV/Å. Atoms tagged 0 stayed where the potentials put them, and those tagged 2 moved as one body. The undoped stacks' and crystalline oxides' values were calculated beforehand in the DFT code, with the same PAW files. A threshold shift is the vacuum step of a blank, which is the same stack with a layer of HfO₂, less this stack's.", "check_against_measurements": "This method missed its check: for six elements, differences between mean shifts were 0.32 V off, where 0.25 was allowed and predicting no change gives 0.44. That supports a large change's direction, and not its size. The other quantities are unchecked. No measured shift was compared for Ge.", "limits": "There is no silicon channel, gate metal or fixed charge, and the layer was put at the interface by hand. The potentials have no explicit long-range electrostatics. PET-MAD's energies favour large dipoles more than r²SCAN's do, so it probably exaggerates differences between layers. The slab's free faces can set its gap. The melt's height is fixed by an assumed volume for each oxide, which the added thickness mostly repeats.", "note": "This is one small glass. Its step scatters from glass to glass by 0.6 to 1.2 V, depending on the layer, so only the mean of many is a prediction. A state's shares are as the DFT code divides it among the atoms, and another division would give other shares.", "zero_of_the_shifts": "The blank only adds HfO₂ to HfO₂, which should shift nothing, yet its vacuum step lies 0.26 ± 0.05 V from that of the stack with no layer, for an unknown cause. So the zero of these shifts is unsure by about that much, and those from the blank were mostly more negative than the measured ones. This layer's mean shift is negative from the blank and positive from the stack with no layer, so the calculation doesn't show which way it moves a threshold.", "threshold_shift_of_all_cells_V": {"mean": -0.209, "standard_error": 0.072, "cells": 126, "mean_from_the_stack_with_no_layer": 0.06}, "r2SCAN": {"vacuum_step_hafnia_less_silica_eV": -2.246, "slab_gap_eV": 3.413, "highest_filled_state_shares": {"O": 0.93, "Si": 0.07, "Hf": 0.0, "Ge": 0.0, "Ta": 0.0}, "lowest_empty_state_shares": {"O": 0.38, "Si": 0.0, "Hf": 0.15, "Ge": 0.09, "Ta": 0.38}, "threshold_shift_V": 0.388, "largest_force_left_eV_per_angstrom": 0.169, "dopants": {"Ge": {"effective_coordination_number": 4.12, "oxygen_bond_angstrom": 1.767, "share_of_its_oxygens_on_Si": 0.36, "share_of_its_oxygens_on_Hf": 0.5}, "Ta": {"effective_coordination_number": 5.31, "oxygen_bond_angstrom": 1.976, "share_of_its_oxygens_on_Si": 0.0, "share_of_its_oxygens_on_Hf": 0.82}}, "Si_O_Si_bridges": 42, "oxygens_on_one_Si": 11, "O_O_bonds": 0}, "structure_from_the_learned_potentials": {"cell_angstrom": [10.5, 10.5, 29.0], "elements": "O O Si O Si O O O O O Si Si O O O O O O O Si O O Si O O O O O Si O O O O Si O Si O Si O O Si O O O Si O O O Si O Si Si Si Si Si O O O O O O O O O Si Si Si Si O Si O Si Hf O O O Hf Hf O O O O O O Hf Hf O O O O O O O O O O O O O O O Hf Hf O O Hf Hf O O Hf Hf O O O Hf O O Hf Hf Hf O Hf O O O O O Hf O O Hf Hf O Hf O O O O Hf Hf O O Hf Hf Ge O O O O O Ge O O O O Ge O Ta O O O Ge Ta Ge Ge O O O O", "tags": "0001001101111000001110110011010100000101011001001011111111001111100000001122122121212221211112212222221121111222212211221121211222112111121211121111111111111111111111111", "positions_angstrom": [[3.497, 2.172, 6.128], [4.709, 10.22, 8.455], [0.591, 2.062, 8.49], [7.444, 2.596, 8.774], [2.102, 1.363, 6.138], [1.678, 7.81, 5.03], [0.738, 1.982, 10.085], [0.553, 6.85, 14.364], [9.574, 1.588, 8.146], [8.476, 1.067, 10.556], [6.839, 3.87, 9.47], [9.515, 7.069, 13.975], [6.71, 4.203, 10.938], [1.025, 2.388, 5.472], [9.637, 4.157, 6.221], [4.038, 8.484, 5.682], [7.383, 0.137, 8.097], [5.687, 0.768, 6.288], [4.97, 8.163, 10.389], [3.831, 5.739, 12.285], [9.418, 7.841, 12.537], [10.448, 8.305, 8.763], [4.531, 1.0, 9.42], [9.278, 6.298, 10.427], [1.365, 6.654, 7.41], [8.922, 6.267, 7.841], [8.21, 8.309, 9.882], [2.346, 7.881, 9.672], [2.509, 8.99, 5.788], [9.369, 0.227, 12.794], [2.26, 10.498, 5.263], [3.083, 0.996, 10.065], [4.19, 7.248, 8.058], [8.236, 1.189, 8.965], [9.948, 6.637, 5.495], [6.011, 10.142, 7.429], [7.526, 5.428, 5.801], [3.845, 7.253, 9.676], [5.747, 3.474, 6.202], [5.507, 9.559, 12.504], [4.978, 2.168, 6.742], [8.938, 8.045, 15.148], [6.32, 7.603, 18.413], [4.911, 2.234, 8.385], [9.001, 5.64, 6.349], [6.988, 7.365, 11.951], [5.216, 6.1, 6.162], [1.629, 1.094, 7.686], [1.94, 1.526, 11.073], [0.963, 3.523, 7.85], [5.541, 8.064, 11.914], [9.231, 7.269, 9.084], [5.589, 0.65, 12.238], [2.011, 6.273, 14.713], [8.448, 7.449, 11.304], [3.679, 5.924, 10.636], [4.622, 7.064, 12.77], [2.517, 5.689, 13.265], [6.573, 4.87, 8.255], [2.074, 9.091, 7.34], [8.875, 2.917, 12.659], [5.583, 0.989, 10.635], [1.566, 0.281, 12.05], [4.674, 2.078, 16.636], [8.455, 1.402, 12.163], [6.244, 4.941, 6.648], [4.938, 7.596, 6.69], [1.471, 7.997, 8.336], [6.199, 8.6, 6.962], [1.042, 6.544, 5.811], [1.518, 5.007, 5.528], [0.704, 3.779, 6.247], [9.876, 8.916, 19.83], [4.82, 2.692, 20.012], [6.372, 6.577, 22.155], [9.872, 4.054, 21.965], [6.475, 3.651, 19.894], [8.121, 5.461, 22.447], [8.117, 9.341, 23.901], [8.129, 7.814, 20.102], [6.371, 4.052, 21.963], [8.187, 5.178, 20.168], [2.871, 6.576, 22.156], [4.741, 4.72, 16.422], [4.621, 5.462, 22.447], [1.12, 0.214, 22.433], [8.124, 6.902, 23.967], [8.137, 2.53, 20.132], [9.87, 1.333, 22.147], [4.579, 10.348, 20.116], [9.923, 2.414, 18.391], [1.151, 2.592, 20.196], [7.057, 2.893, 17.86], [4.618, 9.342, 23.905], [4.621, 6.901, 23.97], [1.138, 5.155, 20.253], [6.368, 9.305, 21.951], [4.619, 4.088, 23.916], [9.871, 6.579, 22.145], [4.619, 1.646, 23.962], [9.871, 9.308, 21.949], [6.372, 8.051, 23.538], [3.102, 3.38, 16.557], [8.185, 10.388, 20.21], [2.871, 9.302, 21.951], [1.31, 6.154, 18.183], [8.273, 1.218, 18.538], [1.099, 10.312, 20.362], [1.278, 8.089, 16.953], [1.12, 5.462, 22.446], [9.871, 8.049, 23.532], [1.122, 4.088, 23.918], [1.12, 1.645, 23.964], [1.112, 7.766, 19.627], [2.871, 8.051, 23.538], [2.87, 1.328, 22.146], [6.148, 5.227, 18.6], [4.455, 0.62, 17.92], [9.871, 2.795, 23.545], [6.37, 2.794, 23.543], [10.005, 10.277, 18.315], [1.146, 1.206, 18.713], [8.119, 4.088, 23.919], [9.921, 5.375, 18.346], [2.869, 4.052, 21.962], [4.573, 4.33, 12.58], [4.384, 5.294, 20.287], [4.619, 0.212, 22.431], [1.116, 6.9, 23.967], [6.37, 1.329, 22.149], [10.052, 9.192, 16.292], [2.98, 3.6, 19.943], [8.12, 1.646, 23.966], [2.827, 8.938, 19.905], [9.471, 3.537, 15.525], [2.982, 2.083, 18.486], [2.612, 4.605, 18.255], [1.119, 9.34, 23.904], [9.972, 3.874, 19.847], [8.12, 0.215, 22.432], [2.975, 3.189, 14.643], [4.659, 7.892, 20.233], [6.39, 9.174, 19.82], [2.87, 2.794, 23.541], [10.358, 2.039, 15.704], [3.391, 7.226, 18.144], [6.988, 1.19, 12.779], [2.369, 2.851, 11.866], [2.567, 10.117, 18.324], [3.111, 7.443, 15.103], [8.548, 3.934, 14.055], [4.401, 1.4, 13.009], [6.478, 0.107, 18.293], [0.741, 9.729, 14.777], [6.935, 3.766, 14.781], [0.489, 0.294, 13.427], [8.774, 5.63, 13.748], [8.108, 6.456, 18.536], [1.304, 2.061, 16.713], [0.567, 1.89, 14.115], [1.839, 5.367, 16.078], [3.622, 2.964, 13.089], [6.491, 4.222, 16.554], [3.043, 8.334, 16.587], [4.895, 6.548, 19.054], [9.26, 0.712, 16.193], [7.68, 5.698, 16.777], [9.274, 7.867, 17.929], [4.262, 9.549, 16.613]]}, "structure_after_r2SCAN": {"cell_angstrom": [10.5, 10.5, 29.0], "elements": "O O Si O Si O O O O O Si Si O O O O O O O Si O O Si O O O O O Si O O O O Si O Si O Si O O Si O O O Si O O O Si O Si Si Si Si Si O O O O O O O O O Si Si Si Si O Si O Si Hf O O O Hf Hf O O O O O O Hf Hf O O O O O O O O O O O O O O O Hf Hf O O Hf Hf O O Hf Hf O O O Hf O O Hf Hf Hf O Hf O O O O O Hf O O Hf Hf O Hf O O O O Hf Hf O O Hf Hf Ge O O O O O Ge O O O O Ge O Ta O O O Ge Ta Ge Ge O O O O", "tags": "0001001101111000001110110011010100000101011001001011111111001111100000001122122121212221211112212222221121111222212211221121211222112111121211121111111111111111111111111", "positions_angstrom": [[3.497, 2.172, 6.128], [4.709, 10.22, 8.455], [0.591, 2.062, 8.49], [7.45, 2.613, 8.91], [2.102, 1.363, 6.138], [1.678, 7.81, 5.03], [0.715, 1.969, 10.078], [0.675, 6.783, 14.291], [9.574, 1.588, 8.146], [8.506, 0.949, 10.539], [6.969, 3.982, 9.514], [9.634, 7.021, 13.909], [6.941, 4.493, 10.938], [1.025, 2.388, 5.472], [9.637, 4.157, 6.221], [4.038, 8.484, 5.682], [7.383, 0.137, 8.097], [5.687, 0.768, 6.288], [5.01, 8.09, 10.385], [3.926, 5.619, 12.188], [9.534, 7.818, 12.49], [10.448, 8.305, 8.763], [4.553, 1.003, 9.407], [9.373, 6.284, 10.411], [1.365, 6.654, 7.41], [8.922, 6.267, 7.841], [8.216, 8.258, 9.875], [2.355, 7.855, 9.671], [2.509, 8.99, 5.788], [9.39, 0.145, 12.799], [2.26, 10.498, 5.263], [3.095, 1.009, 10.006], [4.19, 7.248, 8.058], [8.236, 1.189, 8.965], [9.948, 6.637, 5.495], [6.011, 10.142, 7.429], [7.526, 5.428, 5.801], [3.855, 7.228, 9.66], [5.747, 3.474, 6.202], [5.532, 9.474, 12.49], [4.978, 2.168, 6.742], [9.071, 7.983, 15.098], [6.598, 7.384, 18.303], [4.911, 2.234, 8.385], [9.001, 5.64, 6.349], [7.089, 7.361, 11.984], [5.216, 6.1, 6.162], [1.629, 1.094, 7.686], [1.932, 1.461, 11.004], [0.963, 3.523, 7.85], [5.614, 7.981, 11.894], [9.256, 7.251, 9.077], [5.622, 0.562, 12.218], [2.155, 6.249, 14.598], [8.523, 7.413, 11.288], [3.707, 5.861, 10.566], [4.75, 6.902, 12.711], [2.629, 5.585, 13.188], [6.573, 4.87, 8.255], [2.074, 9.091, 7.34], [8.949, 2.826, 12.582], [5.595, 0.952, 10.631], [1.564, 0.135, 11.864], [5.051, 2.345, 16.618], [8.491, 1.313, 12.134], [6.244, 4.941, 6.648], [4.938, 7.596, 6.69], [1.471, 7.997, 8.336], [6.199, 8.6, 6.962], [1.042, 6.544, 5.811], [1.518, 5.007, 5.528], [0.704, 3.779, 6.247], [10.131, 8.932, 19.679], [5.019, 2.658, 19.949], [6.602, 6.612, 21.983], [10.102, 4.089, 21.793], [6.654, 3.653, 19.701], [8.351, 5.497, 22.275], [8.347, 9.376, 23.729], [8.398, 7.874, 19.904], [6.601, 4.088, 21.791], [8.284, 5.208, 19.888], [3.101, 6.612, 21.984], [4.794, 4.775, 15.911], [4.85, 5.498, 22.275], [1.35, 0.249, 22.261], [8.354, 6.937, 23.795], [8.372, 2.576, 20.033], [10.1, 1.369, 21.975], [4.794, 10.372, 19.893], [10.131, 2.368, 18.267], [1.396, 2.626, 20.002], [7.246, 2.778, 17.811], [4.848, 9.377, 23.732], [4.851, 6.936, 23.798], [1.355, 5.19, 20.11], [6.598, 9.34, 21.779], [4.849, 4.123, 23.744], [10.101, 6.614, 21.973], [4.849, 1.681, 23.789], [10.101, 9.343, 21.777], [6.602, 8.087, 23.365], [3.216, 3.494, 16.408], [8.407, 10.416, 20.074], [3.101, 9.338, 21.778], [1.519, 6.201, 18.076], [8.464, 1.229, 18.431], [1.345, 10.351, 20.193], [1.523, 8.141, 16.826], [1.35, 5.497, 22.274], [10.101, 8.085, 23.36], [1.352, 4.123, 23.746], [1.35, 1.681, 23.792], [1.376, 7.796, 19.502], [3.101, 8.086, 23.366], [3.1, 1.364, 21.973], [5.886, 4.921, 18.22], [4.713, 0.646, 17.807], [10.101, 2.83, 23.373], [6.6, 2.83, 23.371], [10.238, 10.251, 18.153], [1.377, 1.216, 18.53], [8.349, 4.123, 23.747], [10.197, 5.285, 18.188], [3.099, 4.088, 21.79], [4.623, 4.17, 12.409], [4.648, 5.324, 20.184], [4.849, 0.248, 22.259], [1.346, 6.936, 23.795], [6.6, 1.364, 21.977], [10.249, 9.167, 16.146], [3.225, 3.616, 19.791], [8.35, 1.681, 23.793], [3.086, 8.977, 19.738], [9.745, 3.524, 15.329], [3.224, 2.127, 18.275], [2.878, 4.693, 18.149], [1.349, 9.376, 23.731], [10.184, 3.833, 19.687], [8.35, 0.251, 22.26], [3.049, 3.07, 14.555], [4.891, 7.896, 19.992], [6.664, 9.078, 19.652], [3.1, 2.83, 23.369], [10.57, 2.003, 15.51], [3.626, 7.238, 17.926], [7.022, 1.114, 12.756], [2.348, 2.756, 11.843], [2.824, 10.164, 18.162], [3.258, 7.434, 14.94], [8.698, 3.894, 13.955], [4.42, 1.287, 12.995], [6.704, -0.004, 18.128], [0.905, 9.586, 14.592], [7.125, 3.65, 14.713], [0.557, 0.16, 13.279], [8.881, 5.594, 13.656], [8.426, 6.392, 18.254], [1.482, 2.082, 16.568], [0.772, 1.748, 13.944], [2.014, 5.347, 15.972], [3.647, 2.85, 12.987], [6.367, 3.974, 16.404], [3.265, 8.36, 16.403], [5.08, 6.476, 18.825], [9.49, 0.678, 16.017], [7.82, 5.435, 16.786], [9.643, 7.78, 17.763], [4.471, 9.61, 16.439]]}, "run_times": ["melt and quench of 2 cells with the learned potential PET-MAD, 64 runs (169 atoms): 2,138 to 6,758 s each on 4 vCPUs (AMD EPYC, Intel Xeon).", "r²SCAN relaxation, 127 runs (169 atoms): 109 to 902 s each on 16 vCPUs (AMD EPYC, Intel Xeon).", "HSE06 single point, 4 runs (169 atoms): 449 to 876 s each on 16 vCPUs (AMD EPYC, Intel Xeon)."]}